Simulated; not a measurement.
{"material": "amorphous Ge₃₀Se₅₂S₁₈", "family": "selector and phase-change alloys", "design": {"base": "Se", "second": "Ge", "second_percent": 30, "third": "S", "third_percent": 18, "fourth": null, "fourth_percent": 0}, "nominal_atomic_percent": {"Ge": 30.0, "S": 18.0, "Se": 52.0}, "method": "One cell of this glass, which learned potentials quenched from the melt and DFT then relaxed. One cell's values scatter about the glass's. The melts were cooled under a load, which was chosen to bring six trial glasses near their measured densities. So fast a quench leaves more disorder than a real glass has, and the composition may really crystallise or unmix. VASP then calculated the cells in r²SCAN+rVV10 at one k-point, without spin. A cell counts as relaxed if no force is over 0.15 eV/Å. A learned potential proposes how the ions follow a strain or a field, and directions in which it slides are pinned. That can leave one cell's modulus a fifth too high. The moduli are Voigt's averages, an upper bound. Neighbours are counted within 0.4 Å of the sum of their covalent radii but not across four-membered rings, and their means are over the atoms. The mean bond length averages each kind of bond's median. The formation energy is from the elements' crystals and molecules, whose runs had their own cutoff and k-meshes, with no correction. The electrons' responses are plain r²SCAN's. The spectrum is of independent electrons on a finer mesh, with the empty bands raised by HSE06's shift. Tauc's line is fitted where α is 100,000 to 400,000 per cm. The index is at 1550 nm, from that spectrum alone. The index leaves out the defects' absorption, below the Tauc gap or under 0.25 eV in r²SCAN. A nearly gapless cell's index can be a fifth from the others'.", "check_against_measurements": {"summary": "Against measurements on chalcogenide films and glasses, this method's mean error, and its root-mean-square error in a change, were: density 3% low and 4% (32 cases, and 1 with no value); Young's modulus 14% low and 20% (32 cases); index 7% high and 11% (18 cases); dielectric constant κ 4% high and 24% (8 cases, and 2 with no value); Tauc gap 22% low and 29% (27 cases). Over amorphous materials of all sorts, they were 1% high and 2% for 50 bond lengths, and 1% high and 13% for 53 coordination numbers. Between like materials the Tauc gap did no better than predicting no change. There were too few cases to judge dielectric constant κ. No formation energy or thermal conductivity was compared.", "properties": {"density": {"bar": "met", "least_change_taken_as_resolved": "10%"}, "Young's modulus": {"bar": "missed, with an error in a change of 20%, against a bar of 13% and 44% for predicting no change", "least_change_taken_as_resolved": "22%"}, "refractive index": {"bar": "missed, with an error in a change of 11%, against a bar of 3.5% and 22% for predicting no change", "least_change_taken_as_resolved": "13%"}, "mean bond length": {"bar": "missed, with an error in a change of 2.7% among films, against a bar of 2% and 22% for predicting no change", "least_change_taken_as_resolved": "4%"}, "mean coordination number": {"bar": "missed, with an error in a change of 13% (15% among films), against a bar of 10% and 69% for predicting no change", "least_change_taken_as_resolved": "17%"}}, "failed": {"Tauc gap, between like materials": "an error in a change of 29%, against a bar of 9% and 24% for predicting no change"}}, "atoms_in_the_cell": {"Ge": 30, "S": 18, "Se": 52}, "density_g_per_cm3": 3.804, "youngs_modulus_gpa": 14.087, "mean_coordination": 2.6, "mean_bond_length_angstrom": 2.345, "formation_energy_ev_per_atom": -0.187, "static_dielectric_constant": 7.709, "refractive_index": 2.391, "tauc_gap_ev": 1.485, "bulk_modulus_gpa": 11.583, "shear_modulus_gpa": 5.429, "electronic_dielectric_constant": 5.679, "hse06_gap_between_levels_at_gamma_ev": 1.116, "failures": [], "structure_from_the_learned_potential": {"cubic_cell_side_angstrom": 14.364, "positions_angstrom": {"Ge": [[3.74, 9.238, 13.426], [10.942, 10.415, 11.41], [8.399, 4.763, 6.35], [0.646, 14.363, 2.064], [0.522, 3.353, 0.549], [7.235, 11.945, 4.296], [11.156, 2.329, 9.044], [9.919, 13.935, 3.618], [5.185, 11.84, 12.083], [5.057, 3.668, 7.093], [8.134, 11.104, 12.11], [7.668, 2.622, 9.182], [11.476, 4.617, 14.326], [1.263, 13.07, 7.892], [9.688, 2.581, 11.996], [2.004, 1.621, 10.167], [1.926, 10.137, 7.204], [1.02, 7.417, 7.652], [7.149, 0.111, 1.884], [3.703, 1.954, 1.274], [9.952, 6.644, 1.585], [2.098, 4.201, 7.768], [1.22, 9.029, 10.723], [13.208, 13.489, 5.203], [3.689, 0.383, 12.343], [10.139, 8.677, 8.285], [0.174, 10.763, 2.761], [3.175, 8.597, 2.448], [7.828, 10.308, 7.133], [3.144, 5.088, 2.399]], "S": [[3.392, 11.424, 13.383], [8.085, 0.9, 3.781], [11.212, 0.176, 5.308], [0.414, 7.162, 9.779], [13.751, 1.488, 1.001], [6.96, 12.572, 13.276], [7.855, 6.465, 2.388], [6.587, 12.006, 7.846], [9.48, 11.792, 10.456], [2.376, 10.554, 3.249], [3.115, 2.95, 6.233], [10.312, 8.64, 2.563], [10.778, 0.182, 1.686], [3.714, 3.064, 3.193], [2.536, 3.001, 14.018], [5.906, 1.854, 8.07], [7.496, 2.523, 11.417], [9.367, 11.802, 3.612]], "Se": [[13.822, 8.596, 2.065], [2.186, 8.018, 0.374], [14.149, 12.377, 1.077], [12.159, 8.233, 3.676], [13.328, 13.446, 7.603], [7.958, 4.932, 8.672], [12.534, 0.846, 10.32], [0.583, 5.479, 6.466], [6.839, 9.748, 5.04], [4.653, 13.386, 10.486], [3.952, 2.511, 11.044], [14.183, 9.19, 6.689], [0.544, 3.3, 9.305], [12.921, 11.275, 4.469], [2.924, 14.124, 1.527], [1.207, 0.166, 11.762], [11.852, 3.353, 6.987], [7.788, 8.427, 8.552], [9.045, 13.854, 0.481], [5.855, 12.578, 2.467], [11.354, 8.378, 10.281], [6.286, 9.937, 11.145], [13.493, 4.161, 13.142], [9.753, 10.026, 13.443], [6.765, 4.738, 1.429], [7.1, 13.424, 6.198], [5.952, 1.631, 0.452], [10.179, 10.695, 7.043], [3.378, 8.227, 11.31], [1.866, 11.095, 9.442], [0.759, 5.031, 2.195], [10.506, 6.682, 13.635], [9.69, 3.059, 14.279], [9.256, 1.013, 8.57], [11.075, 6.88, 7.053], [9.929, 3.025, 5.694], [9.322, 6.788, 5.491], [13.04, 11.538, 11.658], [2.35, 12.092, 6.016], [10.939, 0.519, 12.011], [3.268, 8.226, 7.381], [6.336, 4.408, 5.231], [4.082, 5.232, 8.62], [14.222, 9.732, 12.564], [3.122, 6.834, 4.042], [4.767, 5.591, 0.626], [5.946, 8.843, 14.178], [5.471, 9.106, 2.131], [10.838, 4.101, 10.623], [11.501, 4.971, 2.308], [2.758, 0.409, 8.22], [0.594, 0.473, 4.406]]}}, "structure_relaxed_by_dft": {"cubic_cell_side_angstrom": 14.415, "positions_angstrom": {"Ge": [[3.79, 9.486, 13.482], [11.045, 10.525, 11.295], [8.41, 4.749, 6.464], [0.712, 14.387, 2.21], [0.572, 3.261, 0.583], [7.268, 11.928, 4.249], [11.107, 2.191, 9.166], [9.955, 13.949, 3.653], [5.254, 12.037, 11.968], [5.031, 3.726, 7.177], [8.215, 11.268, 11.98], [7.631, 2.623, 9.301], [11.534, 4.556, 0.007], [1.174, 13.137, 8.005], [9.643, 2.501, 12.136], [1.884, 1.735, 10.162], [1.944, 10.241, 7.193], [1.048, 7.509, 7.656], [7.22, 0.047, 1.851], [3.78, 1.902, 1.394], [10.004, 6.637, 1.605], [2.028, 4.283, 7.792], [1.249, 9.128, 10.768], [13.193, 13.479, 5.284], [3.638, 0.383, 12.271], [10.252, 8.695, 8.255], [0.219, 10.747, 2.873], [3.207, 8.652, 2.478], [7.9, 10.302, 7.094], [3.217, 5.114, 2.336]], "S": [[3.536, 11.688, 13.42], [8.087, 0.829, 3.789], [11.19, 0.102, 5.41], [0.574, 7.194, 9.819], [13.858, 1.396, 1.059], [7.102, 12.918, 12.968], [7.876, 6.51, 2.327], [6.651, 12.001, 7.806], [9.556, 11.822, 10.266], [2.382, 10.481, 3.528], [3.086, 2.97, 6.318], [10.383, 8.607, 2.659], [10.84, 0.172, 1.727], [3.847, 3.151, 3.233], [2.596, 2.826, 14.128], [5.846, 1.901, 8.172], [7.448, 2.52, 11.539], [9.423, 11.801, 3.617]], "Se": [[13.898, 8.621, 2.074], [2.178, 8.317, 0.38], [14.358, 12.379, 1.188], [12.252, 8.19, 3.708], [13.273, 13.358, 7.698], [7.972, 4.931, 8.787], [12.445, 0.693, 10.46], [0.566, 5.586, 6.448], [6.883, 9.727, 5.001], [4.565, 13.453, 10.309], [3.826, 2.593, 11.073], [14.219, 9.289, 6.759], [0.424, 3.431, 9.311], [12.924, 11.275, 4.474], [3.039, 14.148, 1.887], [1.135, 0.196, 11.708], [11.823, 3.258, 7.134], [7.903, 8.455, 8.57], [9.151, 13.843, 0.5], [5.993, 12.485, 2.308], [11.565, 8.484, 10.201], [6.329, 10.049, 11.153], [13.53, 3.995, 13.228], [9.825, 10.166, 13.322], [6.77, 4.815, 1.298], [7.129, 13.423, 6.142], [5.984, 1.572, 0.463], [10.253, 10.656, 6.908], [3.413, 8.375, 11.408], [1.961, 11.15, 9.475], [0.835, 5.006, 2.149], [10.617, 6.649, 13.713], [9.694, 3.057, 14.415], [9.168, 0.953, 8.697], [11.156, 6.871, 7.021], [9.9, 2.977, 5.825], [9.354, 6.729, 5.523], [13.127, 11.682, 11.592], [2.313, 12.251, 6.091], [10.799, 0.388, 12.138], [3.292, 8.327, 7.305], [6.337, 4.443, 5.324], [4.011, 5.321, 8.649], [14.272, 9.878, 12.563], [3.145, 6.825, 4.004], [4.752, 5.647, 0.513], [5.976, 8.979, 14.221], [5.503, 9.133, 2.138], [10.827, 3.981, 10.744], [11.509, 4.932, 2.359], [2.566, 0.531, 8.16], [0.498, 0.482, 4.535]]}}, "run_times": ["melt and quench on a learned NEP in LAMMPS, and an anneal on PET-MAD-S 1.6, 6 runs (100 atoms): 994 to 1,349 s each on 4 vCPUs (AMD EPYC).", "r²SCAN+rVV10 relaxation in VASP, 6 runs (100 atoms): 357 to 2,075 s each on 16 vCPUs (AMD EPYC).", "r²SCAN response to a field in VASP, 4 runs (100 atoms): 1,412 to 3,936 s each on 16 vCPUs (AMD EPYC, Intel Xeon).", "r²SCAN+rVV10 force constants in VASP, 4 runs (100 atoms): 561 to 956 s each on 16 vCPUs (AMD EPYC, Intel Xeon).", "r²SCAN+rVV10 elastic constants in VASP, 6 runs (100 atoms): 943 to 1,672 s each on 16 vCPUs (AMD EPYC).", "HSE06 levels in VASP, 4 runs (100 atoms): 237 to 318 s each on 16 vCPUs (AMD EPYC).", "r²SCAN optical spectrum in VASP, 4 runs (100 atoms): 472 to 856 s each on 16 vCPUs (AMD EPYC, Intel Xeon)."]}